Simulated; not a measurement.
{"formula": "Pd9Ga2Sb", "space_group": "P4/mmm", "property": "Bader charges", "method": {"name": "r²SCAN, with Bader's analysis of the density", "program": "our DFT code", "known_error": "In our tests on over 100 crystals, our DFT code's and VASP's mean charges of an element differed by 0.01 e in the median, and by about 0.3 e at most, in perchlorates, where our DFT code's match a calculation with all the electrons."}, "notes": ["A Bader charge is not an oxidation state: in a salt it's usually smaller, and in an alloy it also counts how the atoms share the space.", "Our own script averages the atoms' charges, and gives any maximum of the density on a bond between two like atoms of a non-metal or metalloid to those atoms.", "Electrons between the atoms, as in an electride, count as an atom's unless the density has a maximum there.", "The values leave out spin–orbit coupling."], "structure": {"cell": {"a": 3.94, "c": 11.726}, "sites": [["Pd", "1a", 0, 0, 0], ["Pd", "2e", 0, 0.5, 0.5], ["Pd", "2g", 0, 0, 0.3364], ["Pd", "4i", 0, 0.5, 0.1738], ["Ga", "2h", 0.5, 0.5, 0.3411], ["Sb", "1c", 0.5, 0.5, 0]], "relaxed_in": "r²SCAN", "starting_structure": "a calculated one from the Alexandria database"}, "values": {"mean_charges_e": {"Pd": -0.23, "Ga": 0.68, "Sb": 0.7}, "mean_basin_volumes_Å3": {"Pd": 15.7, "Ga": 12.1, "Sb": 16.6}}, "ground_state": {"method": "r²SCAN", "program": "our DFT code", "energy_above_hull_meV_per_atom": 43, "magnetic_order": "none"}, "run_times": {"this_property": ["Our DFT code, r²SCAN single point with Bader charges (12 atoms, 486 k-points): 55 s on 4 vCPUs (Intel Xeon)."]}}